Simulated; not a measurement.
{"formula": "Ni3O2(BO3)", "space_group": "P2/m", "property": "relaxed structure and formation energy", "method": {"name": "r²SCAN+U (U = 2.4 eV on Ni)", "program": "dft", "known_error": "On oxides and halides with a U in our tests, it missed measured formation enthalpies by 0.03 eV per atom and volumes by 1% on average. Its competing phases and elements may have used any of our builds. Put on one zero, their energies agreed within 0.13 meV per atom in nine of ten, but about one magnetic run in fifty ended in another state."}, "notes": ["A learned potential took the relaxation's first steps, and DFT finished it. No distortion of lower symmetry was looked for, except any that an order of spins or orbitals brings, so the crystal may be unstable against one.", "The hull is built from a list of measured and predicted phases of these elements, in the same method. Most of those were relaxed by a learned potential and then loosely by DFT, which in a few left the potential's cell as it was.", "The energies of the metals with a U, and of O₂, F₂ and Cl₂, each have a shift that is fitted to measured formation enthalpies.", "The states at the Fermi level are averaged over about 0.1 eV.", "A label such as Ni1 counts that element's sites, in the structure's order.", "The formation energy is relative to Ni's fitted energy, α-rhombohedral B and O₂'s fitted energy.", "r²SCAN+U can choose the wrong magnetic order, or give one to a crystal that really has none."], "caution": "Some of these results are doubtful; see the notes after them.", "values": {"formation_energy_eV_per_atom": -1.608, "energy_above_hull_meV_per_atom": 0, "band_gap_eV": 0.0, "states_at_fermi_level_per_eV_per_atom": 0.26, "unenhanced_sommerfeld_coefficient_mJ_per_K2_per_mol_of_atoms": 0.62, "density_g_per_cm3": 5.4, "volume_Å3_per_atom": 9.12, "magnetic_order": "ferromagnetic", "kind_of_order_is_decided_in_this_method": false, "net_moment_μB_per_formula_unit": 5.0, "dimensions_of_bonding": 3, "is_polar": false, "nearest_neighbours_Å": {"B–O": 1.37, "Ni–O": 1.94}, "neighbours": {"Ni1 and Ni3": "6 O at 2.01 to 2.09 Å and 2 Ni at 2.65 Å [NiO₆ octahedron, angles 83 to 97°]", "Ni2": "6 O (4 at 1.94 and 2 at 2.10 Å) [NiO₆ octahedron, angles 81 to 99°]", "Ni4 and Ni5": "6 O at 1.97 to 2.09 Å [NiO₆ octahedron, angles 82 to 98°]", "B": "3 O (2 at 1.37 and 1 at 1.38 Å)", "O1, O2 and O3": "1 B at 1.37 to 1.38 Å and 3 Ni at 2.05 to 2.10 Å", "O4": "4 Ni (2 at 1.94, 1 at 1.97 and 1 at 2.02 Å)", "O5": "5 Ni (4 at 2.01 and 1 at 2.03 Å)"}, "lowest_mixture_of_other_formulas": [{"formula": "Ni2O(BO3)", "space_group": "P2_1/c", "share_of_atoms": 0.518, "formation_energy_eV_per_atom": -1.682, "structure_is_by_analogy": true}, {"formula": "Ni7O8", "space_group": "Fm-3m", "share_of_atoms": 0.278, "formation_energy_eV_per_atom": -1.166, "structure_is_from": "our own calculations"}, {"formula": "Ni3(BO3)2", "space_group": "Pnnm", "share_of_atoms": 0.204, "formation_energy_eV_per_atom": -1.901, "structure_is_from": "the Materials Project"}], "energy_above_that_mixture_meV_per_atom": -25}, "structure": {"cell": {"a": 5.309, "b": 2.953, "c": 10.512, "beta": 95.16}, "sites": [["Ni", "1a", 0, 0, 0], ["Ni", "1c", 0, 0, 0.5], ["Ni", "1d", 0.5, 0, 0], ["Ni", "1h", 0.5, 0.5, 0.5], ["Ni", "2n", 0.2099, 0.5, 0.7766], ["B", "2m", 0.2962, 0, 0.2623], ["O", "2m", 0.0596, 0, 0.1973], ["O", "2m", 0.3154, 0, 0.3936], ["O", "2m", 0.4881, 0, 0.801], ["O", "2n", 0.1766, 0.5, 0.5881], ["O", "2n", 0.2448, 0.5, 0.97]], "relaxed_in": "r²SCAN+U (U = 2.4 eV on Ni)", "before_relaxation": {"source": "a guess, made by putting other elements into another crystal's structure, and relaxing or resizing it with learned potentials", "space_group": "P2/m", "cell": {"a": 5.282, "b": 2.949, "c": 10.427, "beta": 94.88}, "sites": [["Ni", "1a", 0, 0, 0], ["Ni", "1c", 0, 0, 0.5], ["Ni", "1d", 0.5, 0, 0], ["Ni", "1h", 0.5, 0.5, 0.5], ["Ni", "2n", 0.2096, 0.5, 0.7756], ["B", "2m", 0.2949, 0, 0.2619], ["O", "2m", 0.0571, 0, 0.1965], ["O", "2m", 0.3148, 0, 0.3941], ["O", "2m", 0.4876, 0, 0.8022], ["O", "2n", 0.1752, 0.5, 0.5883], ["O", "2n", 0.2452, 0.5, 0.9696]]}}, "notes_on_the_results": {"notes": ["Through its 6 O, each Ni shares edges with 6 to 8 Ni, and corners with 2 to 4 Ni (Ni–O–Ni 117 to 162°) and 2 to 4 B. Through its 3 O, B shares corners with 9 Ni.", "Another structure of this formula, one from the Materials Project in space group Pbam, lies 1 meV per atom below the crystal, which counts as a tie, and has nearly the same volume.", "The relaxed crystal is itself among the listed phases, one built by analogy with a form of Fe₃BO₅.", "The magnetic order is undecided, since the lowest states are too close to rank with confidence.", "Occupations of the d shells' natural orbitals, out of 1 for each spin, with U = 2.4 eV on Ni: Ni1, majority 1.00 × 3, 0.98, 0.92 and minority 1.00 × 3, 0.17, 0.16; Ni2, majority 1.00 × 2, 0.99, 0.98, 0.70 and minority 1.00 × 3, 0.30, 0.19; Ni3, majority 1.00 × 3, 0.98, 0.92 and minority 1.00 × 3, 0.18, 0.16; Ni4, majority 1.00 × 2, 0.99 × 2, 0.95 and minority 1.00 × 2, 0.99, 0.17, 0.14. Other sites are left out.", "The electrons with a U may settle in several states, and this is the lowest that a search found in this cell.", "It has no gap, as the valence and conduction bands overlap, by at least 0.36 eV.", "The crystal comes out as a metal with its U, which suits insulators: a U favours moments, and an order of charges or orbitals that would open a gap can be missed."]}, "run_times": {"relaxation_and_ground_state": ["The learned potential PET-OMat, first guess at the structure, which DFT may not use (18 atoms): 9 s on 4 vCPUs (AMD EPYC).", "r²SCAN+U single point, 7 runs (18 atoms): from 10 s (30 k-points, spin-polarised, light settings) to 21 s (60 k-points, spin-polarised) on 4 vCPUs (AMD EPYC), summing to 1.9 min.", "r²SCAN+U single point, 53 runs (spin-polarised): from 9 s (18 atoms, 192 k-points, light settings) to 85 s (36 atoms, 280 k-points) on 16 vCPUs (AMD EPYC), summing to 22 min.", "r²SCAN+U search for the lowest filling of the orbitals, 3 runs (18 atoms, 18 k-points, spin-polarised, light settings): 16 to 28 s each on 4 vCPUs (AMD EPYC), summing to 64 s.", "r²SCAN+U relaxation, 5 runs (spin-polarised): from 27 s (18 atoms, 240 k-points, 5 steps) to 95 s (36 atoms, 120 k-points, 6 steps) on 16 vCPUs (AMD EPYC), summing to 4.7 min.", "r²SCAN+U single point with band energies, 4 runs (18 atoms, 560 k-points, spin-polarised): from 28 s (bands at 15 k-points) to 46 s (bands at 393 k-points) on 16 vCPUs (AMD EPYC), summing to 2.4 min.", "Together these used 8.0 vCPU-hours."]}}